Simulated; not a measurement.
{"formula": "RbLi2VS4", "space_group": "Ama2", "property": "spin–orbit splittings at the band edges", "method": {"name": "r²SCAN with spin–orbit coupling", "program": "dft", "known_error": "In our tests on 11 semiconductors with no atom heavier than tellurium, r²SCAN's split-off energies were typically 5% under the measured ones (in Carrier and Wei, arXiv:cond-mat/0403409), while its gaps are usually too narrow, and its spin splittings have had only one test against measurement (Sakano et al., arXiv:1205.3005)."}, "notes": ["The bands, and so the gap, were made self-consistent with spin–orbit coupling, with no atom moved.", "Coordinates of k are in the reciprocal axes of the conventional cell.", "The remaining notes are on the crystal's structure and ground state.", "The gap in r²SCAN+rVV10 is typically 20 to 30% too narrow, by our tests."], "structure": {"cell": {"a": 7.409, "b": 18.447, "c": 5.765}, "sites": [["Rb", "4b", 0.25, 0.183, 0], ["Li", "4a", 0, 0, 0.3112], ["Li", "4b", 0.25, 0.3932, 0.248], ["V", "4b", 0.25, 0.3806, 0.7486], ["S", "4b", 0.25, 0.2923, 0.5142], ["S", "4b", 0.25, 0.481, 0.5522], ["S", "8c", 0.0144, 0.3784, 0.9663]], "relaxed_in": "r²SCAN+rVV10", "starting_structure": "a guess, made by putting other elements into another crystal's structure, and relaxing or resizing it with learned potentials"}, "values": {"r²SCAN_gap_without_the_coupling_eV": 1.73, "r²SCAN_gap_with_the_coupling_eV": 1.73, "valence_top_at": "zone-boundary point k = (0, 1, 0)", "conduction_bottom_at": "Γ", "valence_spin_splitting_meV": 0, "valence_spin_splitting_coefficient_α_eV_Å": "under 0.05", "conduction_spin_splitting_meV": 0, "conduction_spin_splitting_coefficient_α_eV_Å": "under 0.05"}, "ground_state": {"method": "r²SCAN+rVV10", "program": "dft", "energy_above_hull_meV_per_atom": 4, "magnetic_order": "none"}, "notes_on_the_results": {"notes": ["Without the coupling, the conduction edge at Γ has three levels within 188 meV. With it, the second pair of levels there lies 24 meV higher than the first, and the third 188 meV higher. The closest fit to one threefold level has a split-off energy of under 1 meV. That doesn't count as a value, since unrelated levels can fit so small an energy by chance.", "Without the coupling, the valence edge isn't a threefold level that lies clear of the other bands, so it gets no split-off energy.", "Spins at the valence edge: the band's two branches lie within 1 meV of each other. Near the zone-boundary point k = (0, 1, 0) they have no splitting that is linear in k, or one with a coefficient under 0.05 eV Å. The fit gives about 0.007, which is too small to be resolved here.", "Spins at the conduction edge: the band's two branches lie within 1 meV of each other. Near Γ they have no splitting that is linear in k, or one with a coefficient under 0.05 eV Å. The fit gives about 0.026, which is too small to be resolved here."]}, "run_times": {"this_property": ["r²SCAN single point, 2 runs (16 atoms): 17 s (24 k-points) and 44 s (120 k-points) on 4 vCPUs (Intel Xeon).", "r²SCAN single point with band energies (16 atoms, 24 k-points, bands at 49 k-points): 20 s on 16 vCPUs (Intel Xeon).", "r²SCAN single point with band energies (16 atoms, 24 k-points, bands at 8 k-points): 26 s on 4 vCPUs (Intel Xeon).", "r²SCAN+SOC single point with band energies (16 atoms, 24 k-points, with a search for the band edges over many further k-points): 68 s on 16 vCPUs (Intel Xeon).", "Together these used 29 vCPU-minutes."]}}